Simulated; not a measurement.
{"formula": "Li2PdAuCd4", "space_group": "P4/mmm", "property": "relaxed structure and formation energy", "method": {"name": "r²SCAN", "program": "dft", "known_error": "On alloys and other crystals with few anions or none in our tests, it missed measured formation enthalpies by 0.05 eV per atom and volumes by 1.5% on average. Its competing phases and elements may have used any of our builds. Put on one zero, their energies agreed within 0.13 meV per atom in nine of ten, but about one magnetic run in fifty ended in another state."}, "notes": ["A learned potential took the relaxation's first steps, and DFT finished it. No distortion of lower symmetry was looked for, except any that an order of spins or orbitals brings, so the crystal may be unstable against one.", "The values with spin–orbit coupling rest on a further run, with no atom moved. All the others leave it out.", "The hull is built from a list of measured and predicted phases of these elements, in the same method. Most of those were relaxed by a learned potential and then loosely by DFT, which in a few left the potential's cell as it was.", "In our tests the cohesive energies of 22 transition metals missed by 0.4 eV per atom on average, and a compound carries its elements' errors in proportion.", "The states at the Fermi level are averaged over about 0.1 eV.", "A label such as Li1 counts that element's sites, in the structure's order.", "The formation energy is relative to bcc Li, fcc Pd (ferromagnetic in r²SCAN, unlike the real metal; the moments lower that metal by about 10 meV per Pd atom), fcc Au and hcp Cd.", "Our list of phases has no other structure of this formula, so none was compared."], "values": {"formation_energy_eV_per_atom": -0.39, "energy_above_hull_meV_per_atom": 0, "cohesive_energy_eV_per_atom": 2.26, "band_gap_eV": 0.0, "states_at_fermi_level_per_eV_per_atom": 0.28, "unenhanced_sommerfeld_coefficient_mJ_per_K2_per_mol_of_atoms": 0.66, "density_g_per_cm3": 9.06, "volume_Å3_per_atom": 17.57, "magnetic_order": "none", "formation_energy_with_spin_orbit_eV_per_atom": -0.392, "band_gap_with_spin_orbit_eV": 0.0, "states_at_fermi_level_with_spin_orbit_per_eV_per_atom": 0.28, "dimensions_of_bonding": 3, "is_polar": false, "nearest_neighbours_Å": {"Li–Cd": 2.81, "Pd–Cd": 2.81, "Au–Cd": 2.87}, "neighbours": {"Li1": "8 Cd at 2.87 Å and 4 Au at 3.21 Å", "Li2": "8 Cd at 2.81 Å and 4 Pd at 3.21 Å", "Pd": "8 Cd at 2.81 Å and 4 Li at 3.21 Å", "Au": "8 Cd at 2.87 Å and 4 Li at 3.21 Å", "Cd": "4 Li (2 at 2.81 and 2 at 2.87 Å), 2 Pd at 2.81 Å, 2 Au at 2.87 Å and 5 Cd (4 at 3.21 and 1 at 3.30 Å)"}, "lowest_mixture_of_other_formulas": [{"formula": "LiAuCd2", "space_group": "Fm-3m", "share_of_atoms": 0.5, "formation_energy_eV_per_atom": -0.361, "structure_is_from": "the Materials Project"}, {"formula": "LiPdCd2", "space_group": "Fm-3m", "share_of_atoms": 0.5, "formation_energy_eV_per_atom": -0.418, "structure_is_from": "the Materials Project"}], "energy_above_that_mixture_meV_per_atom": 0}, "structure": {"cell": {"a": 4.54, "c": 6.821}, "sites": [["Li", "1a", 0, 0, 0], ["Li", "1d", 0.5, 0.5, 0.5], ["Pd", "1b", 0, 0, 0.5], ["Au", "1c", 0.5, 0.5, 0], ["Cd", "4i", 0, 0.5, 0.258]], "relaxed_in": "r²SCAN", "before_relaxation": {"source": "a calculated one from the Alexandria database", "space_group": "P4/mmm", "cell": {"a": 4.689, "c": 6.601}, "sites": [["Li", "1a", 0, 0, 0], ["Li", "1d", 0.5, 0.5, 0.5], ["Pd", "1b", 0, 0, 0.5], ["Au", "1c", 0.5, 0.5, 0], ["Cd", "4i", 0, 0.5, 0.2576]]}}, "notes_on_the_results": {"notes": ["No lower state came from starting with parallel spins."]}, "run_times": {"relaxation_and_ground_state": ["The learned potential PET-MAD, first guess at the structure, which DFT may not use (8 atoms): 11 s on 4 vCPUs (AMD EPYC).", "r²SCAN single point, 5 runs (8 atoms): from 5 s (64 k-points, spin-polarised) to 12 s (640 k-points) on 4 vCPUs (AMD EPYC), summing to 37 s.", "r²SCAN relaxation (8 atoms, 256 k-points, 9 steps): 13 s on 4 vCPUs (AMD EPYC).", "r²SCAN single point with band energies (8 atoms, 288 k-points, bands at 157 k-points): 8 s on 4 vCPUs (AMD EPYC).", "r²SCAN single point with density of states (8 atoms, 245 k-points, 1,960-point k-mesh for the density of states): 8 s on 4 vCPUs (AMD EPYC).", "r²SCAN+SOC single point with density of states (8 atoms, 245 k-points, 1,960-point k-mesh for the density of states): 31 s on 16 vCPUs (Intel Xeon).", "Together these used 13 vCPU-minutes."]}}